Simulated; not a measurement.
{"formula": "ScNiSi2", "space_group": "Immm", "property": "electric field gradients and quadrupole couplings", "method": {"name": "r²SCAN", "program": "our DFT code", "known_error": "In our tests on 74 crystals, 83 quadrupole couplings of various elements lay typically 10% from the measured ones, and within 25% four times in five, though small ones can be far off."}, "notes": ["The gradients are for atoms at rest. Vzz is the tensor's principal value of largest size. A coupling is the size of eQVzz/h, for the isotope's tabulated quadrupole moment Q (Stone, IAEA, INDC(NDS)-0833, 2021). A site's number counts its element's sites in the structure's order.", "The gradient at Ni is less sure than the known error says. In our repeats of gradients over 0.3 × 10²¹ V/m² that passed our other checks, our DFT code's and VASP's sizes differed by over a quarter at 17 of 48 sites of Ni and 12 of 44 of Ir, against 4% of all others."], "caution": "Some of these results are doubtful; see the notes after them.", "structure": {"cell": {"a": 3.903, "b": 8.039, "c": 14.989}, "sites": [["Sc", "4g", 0, 0.2378, 0], ["Sc", "4i", 0, 0, 0.203], ["Ni", "8l", 0, 0.251, 0.3523], ["Si", "4i", 0, 0, 0.42], ["Si", "4j", 0.5, 0, 0.0759], ["Si", "8l", 0, 0.3428, 0.1991]], "relaxed_in": "r²SCAN", "starting_structure": "a calculated one from the Alexandria database"}, "values": {"sites": {"Sc1": {"Vzz_1e21_V_per_m2": 1.59, "asymmetry": 0.7, "Vzz_axis": "along b", "isotope": "45Sc", "quadrupole_coupling_size_MHz": 8.45, "highest_NQR_line_MHz": 1.72}, "Sc2": {"Vzz_1e21_V_per_m2": -1.08, "asymmetry": 0.22, "Vzz_axis": "along b (towards a neighbouring Si)", "isotope": "45Sc", "quadrupole_coupling_size_MHz": 5.73, "highest_NQR_line_MHz": 1.22}, "Ni": {"Vzz_1e21_V_per_m2": -1.26, "asymmetry": 0.95, "isotope": "61Ni", "quadrupole_coupling_size_MHz": 4.95, "highest_NQR_line_MHz": 2.83}, "Si1": {"Vzz_1e21_V_per_m2": -5.14, "asymmetry": 0.38}, "Si2": {"Vzz_1e21_V_per_m2": 1.23, "asymmetry": 0.93}, "Si3": {"Vzz_1e21_V_per_m2": 4.52, "asymmetry": 0.02}}}, "ground_state": {"method": "r²SCAN", "program": "our DFT code", "energy_above_hull_meV_per_atom": 24, "magnetic_order": "none"}, "notes_on_the_results": {"notes": ["At Ni, Si1, Si2 and Si3, a coarser mesh of k-points may change the gradient by up to a quarter, or by 0.04 × 10²¹ V/m² where it is small.", "Where the asymmetry is near 1, Vzz's sign and axis say little.", "The remaining notes are on the crystal's structure and ground state.", "The crystal lies 24 meV per atom above another structure of this formula, one built by analogy with a form of LuNiSi₂, in space group Cmcm."]}, "run_times": {"this_property": ["Our DFT code, r²SCAN single point with electric field gradients, 2 runs (16 atoms): 7 s (400 k-points) and 19 s (960 k-points) on 16 vCPUs (AMD EPYC)."]}}